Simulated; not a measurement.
{"property": "core-level binding energies and their shifts (XPS)", "surface": "bare Al(111)", "species": "Hf(NMe2)4 (tetrakis(dimethylamido)hafnium), adsorbed whole. 2 of its N are each bonded to 1 Al of the surface; its Hf is bonded to 2 Al of the surface.", "structure_from": "r²SCAN+rVV10 in our DFT code relaxed it, after a search with a learned potential. It's the lowest structure found in which the adsorbate stays whole, and its reactions, which may lead lower, weren't searched for. In that functional it lies at -1.81 eV from the clean slab and the free adsorbate.", "series": ["Core levels after adsorption of compounds of Hf on bare Al(111), changing the ligands", "Core levels after adsorption of the compounds M(NMe2)4 on bare Al(111), changing the central atom M", "Core levels after adsorption of Hf(NMe2)4 on the close-packed faces of bare metals, changing the metal"], "slab": "The slab was cut from the bulk crystal, with 4 atomic layers. The lowest 2 are held at the bulk's places. Here its cell has 64 Al, Hf, 8 C, 4 N and 24 H in all, on 1.10 nm², which makes 0.91 of the added species per nm².", "definition": "A binding energy is the energy that takes one electron out of that atom's core shell, with the other electrons relaxed and the nuclei held, as in the main line of an X-ray photoelectron spectrum (XPS). It counts from the Fermi level. For a shift from a gas, the clean face's work function is added. A shift is this line less the other, so that a positive one is a higher binding energy. Its initial-state part is the change in the depth of the shell's Kohn–Sham level without a hole, and its final-state part is the rest, which is negative where the hole is better screened. Satellites, multiplets and vibrations are left out.", "method": "Plane-wave PAW DFT in VASP 6.6.1, in r²SCAN, RPBE and PBEsol, all on that one structure, with a cutoff of 450 eV, real-space projectors, Gaussian smearing of 0.15 eV, a Γ-centred 3×3 mesh, and the Coulomb kernel cut off across the vacuum. The PAW files are Al_GW, Hf_sv_GW, C, N_GW and H. Each energy is the difference of two self-consistent total energies, with and without the hole (ΔSCF). The hole is spherical and has no spin, and the rest of the core is frozen. The runs have no spin. The electron goes to the Fermi level. Our own classical correction, for a charge and its mirror image with the calculated dipole, takes out the repulsion of the hole's periodic images. Charges are Bader's, from critic2, and count the hole's own. They're only a rough guide to a shift, since a hole makes its atom's basin swell, and the border between two atoms of one element moves easily. So a species' gain of Bader electrons overstates what the hole draws from the slab, most of all where its atom is bonded to the surface. A bond here is a distance within about 0.4 Å of the sum of two covalent radii.", "scale": "The calculation gives only differences, so each functional is made to match one measured line of each element, which no shift depends on: Hf 4f7/2 at 14.2 eV from the Fermi level in hafnium (as given by the X-Ray Data Booklet); N 1s at 405.52 eV in NH3 gas (as given by Jana and Herbert, 2023); C 1s at 290.84 eV in CH4 gas (as given by Wang and Chong, 2025); Al 2p3/2 at 72.7 eV from the Fermi level in aluminium (as given by Preobrajenski et al., 2021).", "known_errors": "Our lab check was on faces of metals, clean and with atoms or small molecules. r²SCAN missed 19 measured shifts of the substrate's own top atoms by 0.07 eV on average, or 20% of their mean size (RPBE by 0.06 eV and PBEsol by 0.06 eV), and by 0.1 at most, and had the right sign in 15 of the 15 of 0.2 eV or more. It missed 34 binding energies by 0.20 eV on average, or 0.05% (RPBE by 0.26 eV and PBEsol by 0.27 eV), and by 0.7 at most. In a change of those from one species or surface to another it missed by 0.29 eV, or 23% of the changes' mean size. That met our own marks. It had no case like this one, with such a species on this sort of substrate, so these values' errors may be larger. A transition metal's own line in a compound is less sure: r²SCAN missed 6 measured shifts of Ti, Cr, Fe and Co between gases by 0.45 eV on average, or 18% (HSE06 by 0.30 eV). The scale of Hf is set in a metallic crystal, and carries over to other materials less well. On such scales r²SCAN's binding energies of gases were off from measurements by -0.1 to +0.1 eV for Sn, -1.2 to -0.3 eV for Ti, -1.1 to -0.3 eV for Cr, +0.3 to +0.4 eV for Fe and +0.2 to +0.9 eV for Co (at most 0.3%), and no other element was tested. A distance between such a line and another element's has that error too, and shifts between like compounds should be surer. On the molecules by which we chose the PAW files, r²SCAN's shifts differed on average from those of all-electron PySCF, whose whole core relaxes, by 0.04 eV for Hf (2%; 3 molecules; 0.25 eV in the final-state part alone), 0.04 eV for N (1%; 8 molecules; 0.02 eV in the final-state part alone), 0.05 eV for C (1%; 10 molecules; 0.03 eV in the final-state part alone) and 0.15 eV for Al (6%; 6 molecules; 0.09 eV in the final-state part alone). In tests on Al, Cu or Ru, a line moved by 0.02 eV on average and 0.07 at most with the holes twice as far apart, at the same coverage (6 holes, in PBEsol); by 0.01 eV on average and 0.02 at most with a finer k-mesh (6 holes, in PBEsol); by 0.04 eV on average and 0.14 at most with a cutoff of 600 eV and exact projectors (6 holes, in r²SCAN). At the top of a tall species the holes' distance moved one by 0.11 eV. No thicker slab of a metal was tested. No shift of a surface species from a free molecule was checked against measurements, and such a one also has the error of the face's vacuum level. The lines are for this coverage, and include the field of the species in the other cells. In three PBEsol tests outside metals, a quarter of the coverage moved a line by 0.14 to 0.37 eV, or 14 to 27% of the species' change to the vacuum level. A line also depends on its structure: bonds 0.02 Å shorter moved one molecule's Hf 4f by 0.22 eV.", "substrate": {"about": "Its own lines are of a hole in a supercell of 64 atoms of the bulk crystal, at the slab's calculated lattice. The scales' crystals have lattices of their own, so even a pure metal's line can differ a little from the one that sets its scale.", "binding_energy_eV": {"Al 2p3/2": {"r²SCAN": 72.65, "RPBE": 72.64, "PBEsol": 72.64}}, "clean_face's_work_function_eV": {"r²SCAN": 4.07, "RPBE": 3.97, "PBEsol": 4.1}, "work_function_with_the_species_in_r²SCAN_eV": 2.87}, "lines": [{"line": "Hf 4f7/2", "atom": "Hf1", "which_is": "Hf in Hf(NMe2)4, bonded to 4 N, and to 2 Al of the surface", "atoms_like_it_with_itself": 1, "bond_lengths_ang": {"N": [2.03, 2.03, 2.34, 2.35], "surface Al": [3.12, 3.12]}, "height_over_the_clean_face's_outermost_heavy_atom_ang": 2.9, "binding_energy_eV": {"r²SCAN": 15.81, "RPBE": 15.67, "PBEsol": 15.54}, "shifts": [{"from": "free Hf(NMe2)4's Hf bonded to 4 N", "eV": {"r²SCAN": -0.32, "RPBE": -0.37, "PBEsol": -0.28}, "initial-state_part_in_r²SCAN_eV": 2.13, "final-state_part_in_r²SCAN_eV": -2.45}], "in_r²SCAN": {"bader_charge_without_and_with_the_hole_e": [2.16, 1.75], "species'_gain_of_bader_electrons_with_the_hole": 1.15, "correction_for_the_hole's_images_already_included_eV": -0.01}}, {"line": "N 1s", "atom": "N2", "which_is": "N in Hf(NMe2)4, bonded to 2 C and Hf, and to Al of the surface", "atoms_like_it_with_itself": 2, "bond_lengths_ang": {"C": [1.47, 1.48], "Hf": [2.35], "surface Al": [1.98]}, "height_over_the_clean_face's_outermost_heavy_atom_ang": 2.5, "binding_energy_eV": {"r²SCAN": 398.75, "RPBE": 398.74, "PBEsol": 398.89}, "shifts": [{"from": "free Hf(NMe2)4's N bonded to 2 C and Hf", "eV": {"r²SCAN": -0.14, "RPBE": -0.2, "PBEsol": -0.14}, "initial-state_part_in_r²SCAN_eV": 1.8, "final-state_part_in_r²SCAN_eV": -1.94}], "in_r²SCAN": {"bader_charge_without_and_with_the_hole_e": [-1.47, -1.31], "species'_gain_of_bader_electrons_with_the_hole": 0.51, "correction_for_the_hole's_images_already_included_eV": -0.02}}, {"line": "C 1s", "atom": "C3", "which_is": "C in Hf(NMe2)4, bonded to 3 H and N", "atoms_like_it_with_itself": 8, "bond_lengths_ang": {"H": [1.09, 1.09, 1.1], "N": [1.48]}, "height_over_the_clean_face's_outermost_heavy_atom_ang": 3.1, "doubt": "With a hole in every cell the work function is under 2 eV, so the species probably draws too many electrons. In one such test, putting the holes twice as far apart cut those by 30%, and the line by 0.11 eV.", "binding_energy_eV": {"r²SCAN": 285.82, "RPBE": 285.77, "PBEsol": 285.75}, "shifts": [{"from": "free Hf(NMe2)4's C bonded to 3 H and N (the mean of 8 such atoms, at 290.92 eV in r²SCAN, which lie from 290.85 to 290.98)", "eV": {"r²SCAN": -1.02, "RPBE": -1.11, "PBEsol": -1.04}, "initial-state_part_in_r²SCAN_eV": 1.04, "final-state_part_in_r²SCAN_eV": -2.06}], "in_r²SCAN": {"bader_charge_without_and_with_the_hole_e": [0.31, -0.81], "species'_gain_of_bader_electrons_with_the_hole": 0.51, "range_of_the_like_atoms'_initial-state_shifts_from_this_one_eV": [-0.03, 0.28], "correction_for_the_hole's_images_already_included_eV": -0.03}}, {"line": "N 1s", "atom": "N4", "which_is": "N in Hf(NMe2)4, bonded to 2 C and Hf", "atoms_like_it_with_itself": 2, "bond_lengths_ang": {"C": [1.45, 1.45], "Hf": [2.03]}, "height_over_the_clean_face's_outermost_heavy_atom_ang": 4.0, "doubt": "With a hole in every cell the work function is under 2 eV, so the species probably draws too many electrons. In one such test, putting the holes twice as far apart cut those by 30%, and the line by 0.11 eV. The hole draws much of an electron from the slab, although it lies over 4 Å above the surface. That state may be weak in a spectrum, whose main line would then lie higher.", "binding_energy_eV": {"r²SCAN": 398.61, "RPBE": 398.6, "PBEsol": 398.77}, "shifts": [{"from": "free Hf(NMe2)4's N bonded to 2 C and Hf", "eV": {"r²SCAN": -0.29, "RPBE": -0.33, "PBEsol": -0.26}, "initial-state_part_in_r²SCAN_eV": 1.4, "final-state_part_in_r²SCAN_eV": -1.69}], "in_r²SCAN": {"bader_charge_without_and_with_the_hole_e": [-1.28, -1.19], "species'_gain_of_bader_electrons_with_the_hole": 0.69, "correction_for_the_hole's_images_already_included_eV": -0.09}}, {"line": "Al 2p3/2", "atom": "Al5", "which_is": "surface Al bonded to 9 Al, and to Hf of the species", "atoms_like_it_with_itself": 2, "bond_lengths_ang": {"Al": "2.81 to 2.87", "species Hf": [3.12]}, "height_over_the_clean_face's_outermost_heavy_atom_ang": 0.1, "binding_energy_eV": {"r²SCAN": 72.41, "RPBE": 72.47, "PBEsol": 72.49}, "shifts": [{"from": "the substrate's own line", "eV": {"r²SCAN": -0.24, "RPBE": -0.18, "PBEsol": -0.15}, "initial-state_part_in_r²SCAN_eV": -0.22, "final-state_part_in_r²SCAN_eV": -0.02}], "in_r²SCAN": {"bader_charge_without_and_with_the_hole_e": [-0.23, -1.58], "correction_for_the_hole's_images_already_included_eV": 0.0}}, {"line": "Al 2p3/2", "atom": "Al6", "which_is": "surface Al bonded to 6 Al, and to N of the species", "atoms_like_it_with_itself": 2, "bond_lengths_ang": {"Al": [2.83, 2.84, 2.89, 2.89, 2.89, 2.9], "species N": [1.98]}, "height_over_the_clean_face's_outermost_heavy_atom_ang": 0.6, "binding_energy_eV": {"r²SCAN": 72.95, "RPBE": 72.97, "PBEsol": 72.95}, "shifts": [{"from": "the substrate's own line", "eV": {"r²SCAN": 0.3, "RPBE": 0.33, "PBEsol": 0.31}, "initial-state_part_in_r²SCAN_eV": 0.25, "final-state_part_in_r²SCAN_eV": 0.05}], "in_r²SCAN": {"bader_charge_without_and_with_the_hole_e": [0.78, -0.38], "correction_for_the_hole's_images_already_included_eV": 0.0}}], "agreement_of_the_functionals": {"shifts_whose_sign_they_agree_on": 6, "shifts_whose_sign_they_disagree_on": 0, "their_mean_span": "0.07 eV, or 18% of the shifts' mean size"}, "clean_face's_top_atoms'_binding_energies_in_r²SCAN_eV": ["Al bonded to 9 Al, 0.0 Å deep: 72.58", "Al bonded to 12 Al, 2.3 Å deep: 72.63"], "structure": {"about": "In Å, with z along the outward normal. The atoms with lines are numbered, and the rest of the species and the slab's nearest atoms follow.", "cell_ang": [[11.281, 0.0, 0.0], [-5.641, 9.77, 0.0], [0.0, 0.0, 24.0]], "atoms": ["Hf1 0.00 0.00 0.00", "N2 1.99 -1.21 -0.31", "C3 -1.90 2.55 0.27", "N4 0.84 1.42 1.19", "Al5 -0.71 -1.26 -2.77", "Al6 2.08 -1.21 -2.29", "C -1.83 -2.40 0.93", "N -0.82 -1.40 1.22", "C -0.30 -1.60 2.56", "H -1.41 -3.42 1.00", "H -2.67 -2.34 1.63", "H -2.22 -2.29 -0.08", "H -1.06 -1.37 3.33", "H 0.57 -0.97 2.75", "H 0.01 -2.64 2.71", "C 1.89 -2.57 0.26", "C 3.17 -0.59 0.32", "H 1.84 -2.53 1.35", "H 1.00 -3.09 -0.11", "H 2.77 -3.17 -0.01", "H 3.37 0.39 -0.10", "H 4.06 -1.21 0.16", "H 3.02 -0.48 1.40", "C -3.17 0.56 0.33", "N -1.99 1.19 -0.30", "H -3.02 0.46 1.41", "H -3.35 -0.43 -0.08", "H -4.07 1.17 0.16", "H -1.01 3.07 -0.09", "H -2.78 3.15 0.00", "H -1.86 2.51 1.37", "C 0.34 1.64 2.53", "C 1.86 2.40 0.87", "H -0.53 1.02 2.74", "H 1.10 1.43 3.29", "H 0.04 2.69 2.66", "H 2.26 2.26 -0.14", "H 1.45 3.42 0.92", "H 2.70 2.35 1.58", "Al -2.08 1.20 -2.28", "Al -2.11 -3.69 -2.85", "Al 0.75 -0.44 -5.04", "Al -3.52 -1.22 -2.89", "Al 0.72 -3.69 -2.91", "Al 0.72 1.24 -2.78", "Al -2.07 -0.39 -5.11", "Al -0.69 -2.85 -5.15", "Al -0.70 3.67 -2.89", "Al 3.52 -3.65 -2.88", "Al 3.54 1.20 -2.90", "Al 4.92 -1.23 -2.87", "Al -3.50 3.64 -2.88", "Al -3.51 -6.10 -2.85", "Al -4.90 1.20 -2.87", "Al 2.13 -2.83 -5.16", "Al 3.51 -0.44 -5.15"]}, "run_times": ["the ground state of a slab in VASP, in PBEsol and then RPBE and then r²SCAN (101 atoms): 1,031 s on 16 vCPUs (AMD EPYC).", "a core hole of a slab in VASP, in PBEsol and then RPBE and then r²SCAN, 6 runs (101 atoms): 860 to 2,503 s each on 16 vCPUs (AMD EPYC, Intel Xeon)."]}